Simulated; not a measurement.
{"formula": "CuHgSI", "space_group": "Pna2_1", "property": "relaxed structure and formation energy", "method": {"name": "r²SCAN+rVV10", "program": "dft", "known_error": "On compounds with a large volume per atom in our tests, it missed measured formation enthalpies by 0.06 eV per atom and volumes by 1.7% on average. Its competing phases and elements may have used any of our builds. Put on one zero, their energies agreed within 0.13 meV per atom in nine of ten, but about one magnetic run in fifty ended in another state."}, "notes": ["A learned potential took the relaxation's first steps, and DFT finished it. No distortion of lower symmetry was looked for, except any that an order of spins or orbitals brings, so the crystal may be unstable against one.", "The values with spin–orbit coupling rest on a further run, with no atom moved. All the others leave it out.", "The hull is built from a list of measured and predicted phases of these elements, in the same method. Most of those were relaxed by a learned potential and then loosely by DFT, which in a few left the potential's cell as it was.", "In our tests the cohesive energies of 22 transition metals missed by 0.4 eV per atom on average, and a compound carries its elements' errors in proportion.", "Our list of phases has no other structure of this formula, so none was compared.", "r²SCAN binds monovalent Cu in halides too weakly against divalent Cu and the metal, by 0.3 to 0.5 eV for each Cu atom in our tests against measurement. So it makes the real CuCl, CuBr and CuI unstable, and halides with less Cu too stable.", "r²SCAN+rVV10 puts Cu's and Ag's filled d levels too high, so such a compound's gap is typically 0.6 to 1.1 eV too narrow, and can close."], "structure": {"cell": {"a": 7.086, "b": 8.372, "c": 6.96}, "sites": [["Cu", "4a", 0.0757, 0.1402, 0], ["Hg", "4a", 0.0266, 0.5386, 0.1155], ["S", "4a", 0.1187, 0.6598, 0.4136], ["I", "4a", 0.086, 0.1259, 0.3849]], "relaxed_in": "r²SCAN+rVV10", "before_relaxation": {"source": "a measured one from the Crystallography Open Database", "space_group": "Pna2_1", "cell": {"a": 7.183, "b": 8.343, "c": 6.989}, "sites": [["Cu", "4a", 0.0817, 0.1342, 0], ["Hg", "4a", 0.028, 0.5428, 0.1128], ["S", "4a", 0.1089, 0.6534, 0.4121], ["I", "4a", 0.0925, 0.1283, 0.3922]]}}, "values": {"formation_energy_eV_per_atom": -0.274, "energy_above_hull_meV_per_atom": 19, "cohesive_energy_eV_per_atom": 2.62, "band_gap_eV": 0.94, "gap_is_direct": true, "least_direct_gap_eV": 0.94, "density_g_per_cm3": 6.81, "volume_Å3_per_atom": 25.81, "magnetic_order": "none", "formation_energy_with_spin_orbit_eV_per_atom": -0.271, "band_gap_with_spin_orbit_eV": 0.93, "least_direct_gap_with_spin_orbit_eV": 0.93, "dimensions_of_bonding": 3, "is_polar": true, "nearest_neighbours_Å": {"Cu–S": 2.25, "Hg–S": 2.4, "Cu–I": 2.63}, "neighbours": {"Cu": "2 S at 2.25 Å (118° apart) and 2 I at 2.63 and 2.68 Å [CuS₂I₂ tetrahedron, angles 104 to 118°]", "Hg": "2 S at 2.40 and 2.41 Å (156° apart) and 2 I at 3.26 and 3.33 Å [HgS₂I₂, with angles of 77 to 156°; 2 more I at 3.89 to 3.95 Å]", "S": "2 Cu at 2.25 Å and 2 Hg at 2.40 and 2.41 Å", "I": "2 Cu at 2.63 and 2.68 Å (109° apart) and 2 Hg at 3.26 and 3.33 Å"}, "shortest_distances_of_other_pairs_Å": {"Cu–Hg": 3.45, "Hg–Hg": 3.56, "Cu–Cu": 3.99}, "lowest_mixture_of_other_formulas": [{"formula": "HgI", "space_group": "I4/mmm", "share_of_atoms": 0.5, "formation_energy_eV_per_atom": -0.295, "structure_is_from": "the Materials Project"}, {"formula": "CuS", "space_group": "R-3m", "share_of_atoms": 0.5, "formation_energy_eV_per_atom": -0.291, "structure_is_from": "our own calculations"}], "energy_above_that_mixture_meV_per_atom": 19}, "measured": ["Measured at an unlisted temperature: a = 7.183 Å, b = 8.343 Å and c = 6.989 Å (Keller and Wimbert, Zeitschrift für anorganische und allgemeine Chemie 630, 331, 2004; COD 1536446). The relaxed volume is 1.4% smaller. In the measured cell, the relaxed fractional coordinates put every atom within 0.09 Å of its measured place.", "Measured on CuHgSI (orthorhombic, low-temperature): density 6.71 g/cm³.", "Measured: volume 26.18 Å³/atom (diffraction).", "Measured: volume 26.11 Å³/atom (diffraction)."], "notes_on_the_results": {"notes": ["Through its 2 S and 2 I, Cu shares corners with 4 Cu (Cu–S/I–Cu 109 to 125°) and 8 Hg. Through its 2 S and 2 I, Hg shares corners with 8 Cu and 4 Hg (Hg–S/I–Hg 96 to 99°).", "The formation energy is relative to fcc Cu, solid Hg, orthorhombic S₈ and solid I₂.", "The CuS in the mixture lies 8 meV per atom below a measured form, which is in space group P6_3/mmc (COD 9009723).", "The relaxed crystal is itself among the listed phases, one from the Materials Project, and the Materials Project or the COD lists a sample in its space group.", "No moments survive from a start with parallel spins.", "The band gap is direct, at Γ."]}, "run_times": {"relaxation_and_ground_state": ["r²SCAN+rVV10 single point, 2 runs (16 atoms): 20 s (36 k-points) and 38 s (24 k-points, spin-polarised) on 4 vCPUs (AMD EPYC).", "r²SCAN+rVV10 single point, 2 runs (16 atoms): 17 s (96 k-points) and 22 s (128 k-points) on 16 vCPUs (AMD EPYC).", "r²SCAN+rVV10 relaxation (16 atoms, 48 k-points, 6 steps): 24 s on 16 vCPUs (AMD EPYC).", "r²SCAN+rVV10 single point with band energies (16 atoms, 72 k-points, bands at 93 k-points): 47 s on 16 vCPUs (AMD EPYC).", "r²SCAN+rVV10 single point with band energies (16 atoms, 72 k-points, bands at 4 k-points): 49 s on 4 vCPUs (AMD EPYC).", "r²SCAN+rVV10+SOC single point with band energies (16 atoms, 36 k-points, bands at 13 k-points): 39 s on 16 vCPUs (AMD EPYC).", "Together these used 47 vCPU-minutes."]}}